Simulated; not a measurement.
{"formula": "NaCdCrCl6", "space_group": "P-31c", "property": "Bader charges", "method": {"name": "r²SCAN+U+rVV10 (U = 1 eV on Cr), with Bader's analysis of the density", "program": "our DFT code", "known_error": "In our tests on over 100 crystals, our DFT code's and VASP's mean charges of an element differed by 0.01 e in the median, and by about 0.3 e at most, in perchlorates, where our DFT code's match a calculation with all the electrons."}, "notes": ["A Bader charge is not an oxidation state: in a salt it's usually smaller, and in an alloy it also counts how the atoms share the space.", "Our own script averages the atoms' charges, and gives any maximum of the density on a bond between two like atoms of a non-metal or metalloid to those atoms.", "The remaining notes are on the crystal's structure and ground state.", "In our tests on five chlorides and bromides, the gap in r²SCAN with a U was up to 1.5 eV too narrow.", "r²SCAN+U+rVV10 can choose the wrong magnetic order, or give one to a crystal that really has none."], "values": {"mean_charges_e": {"Na": 0.89, "Cd": 1.23, "Cr": 1.68, "Cl": -0.63}, "mean_basin_volumes_Å3": {"Na": 9.3, "Cd": 15.8, "Cr": 9.1, "Cl": 29.4}}, "structure": {"cell": {"a": 6.426, "c": 11.796}, "sites": [["Na", "2b", 0, 0, 0], ["Cd", "2c", "1/3", "2/3", 0.25], ["Cr", "2d", "2/3", "1/3", 0.25], ["Cl", "12i", 0.0306, 0.3727, 0.633]], "relaxed_in": "r²SCAN+U+rVV10 (U = 1 eV on Cr)", "starting_structure": "a calculated one from the Alexandria database"}, "ground_state": {"method": "r²SCAN+U+rVV10", "program": "our DFT code", "energy_above_hull_meV_per_atom": 12, "magnetic_order": "antiferromagnetic"}, "run_times": {"this_property": ["Our DFT code, r²SCAN+U+rVV10 single point with Bader charges (36 atoms, 72 k-points, spin-polarised): 3.2 min on 16 vCPUs (Intel Xeon)."]}}